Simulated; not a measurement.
{"formula": "Ag5AsSe6", "space_group": "C2/m", "property": "plasma frequency and Fermi velocity", "method": {"name": "r²SCAN", "program": "The DFT code and BoltzTraP2 26.3.1", "known_error": "In our tests on 28 metals, its plasma frequencies missed the measured ones by 13% in the median and were mostly too high, most of all in the magnets Fe and FeSn, at 1.7 and 2.6 times the measured."}, "notes": ["BoltzTraP2 interpolated the bands from 1642 irreducible k-points. The sums over the Fermi surface are at 300 K, without spin–orbit coupling. The plasma frequency is Drude's, unscreened. All electrons are taken to have one mean free path λ, which isn't calculated. Correlations that make electrons heavier are left out."], "values": {"plasma_frequency_eV": 3.38, "rms_fermi_velocity_1e5_m_per_s": 4.21, "resistivity_times_mean_free_path_1e-16_ohm_m2": 19.3, "lowest_plasma_frequency_eV": 3.13, "highest_plasma_frequency_eV": 3.55, "resistivity_times_mean_free_path_along_best_axis_1e-16_ohm_m2": 17.8, "resistivity_times_mean_free_path_along_worst_axis_1e-16_ohm_m2": 21.2}, "structure": {"cell": {"a": 6.845, "b": 11.588, "c": 6.783, "beta": 110.73}, "sites": [["Ag", "2a", 0, 0, 0], ["Ag", "4g", 0, 0.3418, 0], ["Ag", "4h", 0, 0.1721, 0.5], ["As", "2d", 0, 0.5, 0.5], ["Se", "4i", 0.2382, 0, 0.7166], ["Se", "8j", 0.2256, 0.3377, 0.7593]], "relaxed_in": "r²SCAN", "starting_structure": "a calculated one from the Alexandria database"}, "ground_state": {"method": "r²SCAN", "program": "dft", "energy_above_hull_meV_per_atom": 48, "magnetic_order": "none"}, "notes_on_the_results": {"notes": ["The plasma frequency is 3.55 eV at 9° from [101], 3.44 along b and 3.13 at 10° from [10−1], with a root mean square of 3.38. On their own k-mesh, these sums have 0.52 states per eV and atom at the Fermi level.", "The resistivity times λ is 17.8 × 10⁻¹⁶ Ω m² at 13° from [101], 19.1 along b and 21.2 at 14° from [10−1], with a harmonic mean of 19.3."]}, "run_times": {"this_property": ["r²SCAN single point with band energies, 8 runs (12 atoms, 192 k-points): from 16 s (bands at 86 k-points) to 79 s (bands at 320 k-points) on 16 vCPUs, summing to 5.5 min.", "BoltzTraP2, band interpolation and Boltzmann transport, 4 runs (12 atoms, 5 bands): from 3 s (86 irreducible k-points) to 14 s (1,642 irreducible k-points) on 4 vCPUs (AMD EPYC), summing to 27 s.", "Together these used 89 vCPU-minutes."]}}